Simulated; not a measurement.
{"formula": "Sc5ZrPd4", "space_group": "P4/mmm", "property": "orbital make-up of the electronic states", "method": {"name": "r²SCAN, with Löwdin's projections of the states", "program": "our DFT code", "known_error": "In our tests on 61 crystals, our DFT code and VASP agreed within 0.05 eV on a centre and 1 point on a share nine times in ten, but another choice of orbitals often changes a share by 10 to 60% of itself, and typically moves a centre by 0.1 eV, or by 0.3 for an early metal's d and 0.7 for a metal's p."}, "notes": ["Our DFT code projects the states on free atoms' orbitals, made orthogonal by Löwdin's method, and our own script averages over energy, so counts and shares are approximate.", "A shell's centre is the mean energy of the middle 80% of its filled states, over all its element's atoms, and its marks are the means around their 10% and 90% points. Its count includes its share of the bonds, so a formally empty shell has one too.", "Energies are from the Fermi level, and states are counted down to −12 eV, or −17 for Sc 3d and Zr 4d. A shell may have gaps between its marks, so its centre is a mean and needn't be a level. Weight in a distant band can pull a mark far out, and the centre too.", "Densities of states are of both spins, and are converged to about 5%, except beside narrow peaks and in dips. Those at the Fermi level are averaged over about 0.1 eV, so beside a steep edge they take in its tail.", "The rest of the states lies in shells that aren't named, such as most elements' outer s, or in no orbital, as between the atoms. Most metals' empty p shells aren't projected on, so their neighbours' counts and shares take in part of that weight.", "The d shell of Sc is wide enough to take in part of the neighbours' states, so its weight in the filled states and at the Fermi level can be too high."], "values": {"filled_shells": {"Sc 3d": {"electrons_per_atom": 1.7, "centre_eV": -2.09, "lower_mark_eV": -4.4, "upper_mark_eV": -0.3}, "Zr 4d": {"electrons_per_atom": 3.3, "centre_eV": -1.0, "lower_mark_eV": -2.3, "upper_mark_eV": -0.3}, "Pd 4d": {"electrons_per_atom": 9.3, "centre_eV": -3.7, "lower_mark_eV": -4.5, "upper_mark_eV": -2.6}}, "states_at_the_fermi_level_per_eV_per_atom": 0.7, "mean_states_per_eV_per_atom_in_ranges_from_the_fermi_level": {"−1.5 to 0 eV": 0.67, "−0.3 to 0 eV": 0.69, "0 to 0.3 eV": 0.8, "0 to 1.5 eV": 1.11}, "shares_at_the_fermi_level_percent": {"Sc 3d": 50, "Zr 4d": 17, "Pd 4d": 9, "the rest": 24}, "states_at_the_fermi_level_per_eV_per_atom_of_its_element": {"Sc 3d": 0.7, "Zr 4d": 1.19, "Pd 4d": 0.16}}, "structure": {"cell": {"a": 3.288, "c": 17.605}, "sites": [["Sc", "1a", 0, 0, 0], ["Sc", "2g", 0, 0, 0.1882], ["Sc", "2g", 0, 0, 0.3747], ["Zr", "1d", 0.5, 0.5, 0.5], ["Pd", "2h", 0.5, 0.5, 0.0946], ["Pd", "2h", 0.5, 0.5, 0.2804]], "relaxed_in": "r²SCAN", "starting_structure": "a calculated one from the Alexandria database"}, "ground_state": {"method": "r²SCAN", "program": "our DFT code", "energy_above_hull_meV_per_atom": 27, "magnetic_order": "none"}, "notes_on_the_results": {"notes": ["Within 1.5 eV of the Fermi level the density of states, per eV and atom and averaged over about 0.1 eV, is highest (1.67) at +1.15 eV. Within 1.5 eV of the Fermi level it is lowest (0.40) at −1.30 eV."]}, "run_times": {"this_property": ["Our DFT code, r²SCAN single point with density of states (10 atoms, 363 k-points, 1,600-point k-mesh for the density of states): 19 s on 16 vCPUs (AMD EPYC)."]}}